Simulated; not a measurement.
{"formula": "YBi2InO6", "space_group": "P2_1/c", "property": "Seebeck coefficient against doping and temperature", "of": {"carriers": "holes"}, "method": {"name": "Boltzmann equation at a constant relaxation time, on HSE06's bands with spin–orbit coupling, as our own script fitted them to its levels and r²SCAN's", "program": "The DFT code and BoltzTraP2 26.3.1", "known_error": "In our only tests with gaps over 1 eV in r²SCAN, on three oxides and TiCoSb, whose gaps reach 2.2 eV, it fell short of all 14 measured coefficients, typically by a third. Our checks add no k-points between the lines that a note describes, so a value can occasionally be off by several times what they show, above all where many bands cross near an edge, as in a supercell."}, "notes": ["Each mass is that of one parabolic band with as many holes and the same conductivity or Seebeck coefficient.", "The values without an axis are for grains of all orientations side by side. In so low a symmetry the axes are the conductivity's principal ones, which are found anew at each doping and temperature.", "While one sign of carrier conducts, the coefficient depends on how the relaxation time changes with energy, and not on its length. The second set of values has scattering in proportion to the density of states, which in doped crystals missed measurements by more, nearly always falling short, and sometimes had the wrong sign.", "Doping only moves the Fermi level in the static crystal's bands, which is crude at 10²¹ per cm³. Phonon drag and polarons are left out, and whether the crystal can be so doped or so heated isn't calculated.", "The remaining notes are on the crystal's structure and ground state.", "With spin–orbit coupling a gap in r²SCAN is usually too narrow, so it needn't be nearer the real one than the gap without."], "caution": "Some of these results are doubtful; see the notes after them.", "values": {"net_doping_per_cm3": [1e+18, 1e+19, 1e+20, 1e+21], "seebeck_coefficient_microvolt_per_K": {"300 K": [738, 540, 343, 157], "600 K": [800, 601, 403, 205], "900 K": [823, 625, 426, 226]}, "seebeck_coefficient_with_scattering_by_density_of_states_microvolt_per_K": {"300 K": [692, 495, 302, 146], "600 K": [790, 592, 395, 203], "900 K": [821, 623, 424, 226]}, "seebeck_coefficient_by_axis_microvolt_per_K": {"best conducting": {"300 K": [741, 543, 346, 161], "600 K": [806, 608, 409, 211], "900 K": [829, 631, 432, 232]}, "second": {"300 K": [719, 520, 324, 140], "600 K": [783, 585, 386, 190], "900 K": [810, 612, 413, 214]}, "third": {"300 K": [776, 578, 379, 177], "600 K": [808, 609, 410, 205], "900 K": [822, 624, 425, 222]}}, "conductivity_over_relaxation_time_1e18_per_ohm_m_s": {"300 K": [0.0083, 0.083, 0.82, 7.5], "600 K": [0.0071, 0.071, 0.71, 6.9], "900 K": [0.0064, 0.064, 0.64, 6.2]}, "conductivity_over_relaxation_time_by_axis_1e18_per_ohm_m_s": {"best conducting": {"300 K": [0.013, 0.13, 1.3, 12], "600 K": [0.012, 0.12, 1.2, 12], "900 K": [0.011, 0.11, 1.1, 11]}, "second": {"300 K": [0.0083, 0.083, 0.81, 6.9], "600 K": [0.0062, 0.061, 0.61, 5.7], "900 K": [0.0051, 0.051, 0.51, 4.8]}, "third": {"300 K": [0.0033, 0.033, 0.33, 3.5], "600 K": [0.0034, 0.034, 0.34, 3.3], "900 K": [0.0031, 0.031, 0.31, 2.9]}}, "fermi_level_below_the_valence_band_top_eV": {"300 K": [-0.16, -0.1, -0.04, 0.04], "600 K": [-0.37, -0.25, -0.13, 0.0], "900 K": [-0.6, -0.42, -0.24, -0.05]}, "conductivity_mass_in_electron_masses": {"300 K": [3.4, 3.4, 3.4, 3.7], "600 K": [3.9, 3.9, 4.0, 4.1], "900 K": [4.4, 4.4, 4.4, 4.6]}, "seebeck_mass_in_electron_masses": {"300 K": [6.7, 6.7, 6.7, 6.5], "600 K": [5.4, 5.4, 5.3, 5.0], "900 K": [4.3, 4.3, 4.3, 4.0]}, "highest_power_factor_over_relaxation_time_1e10_W_per_m_K2_s": {"300 K": 19, "600 K": 29, "900 K": 31}, "doping_at_that_power_factor_per_cm3": {"300 K": 9e+20, "600 K": 1e+21, "900 K": 1e+21}, "seebeck_coefficient_at_that_power_factor_microvolt_per_K": {"300 K": 166, "600 K": 205, "900 K": 226}, "gap_of_these_bands_eV": 3.61}, "structure": {"cell": {"a": 5.666, "b": 6.14, "c": 10.007, "beta": 124.36}, "sites": [["Y", "2a", 0, 0, 0], ["Bi", "4e", 0.2351, 0.0351, 0.7475], ["In", "2d", 0.5, 0, 0.5], ["O", "4e", 0.1117, 0.1774, 0.4399], ["O", "4e", 0.2729, 0.6872, 0.4354], ["O", "4e", 0.3957, 0.0491, 0.2554]], "relaxed_in": "r²SCAN", "starting_structure": "a calculated one from the Alexandria database"}, "ground_state": {"method": "r²SCAN", "program": "dft", "energy_above_hull_meV_per_atom": 57, "magnetic_order": "none"}, "notes_on_the_results": {"notes": ["The bands are r²SCAN's, corrected by a fit to HSE06's own levels at 38 k-points. Near the edges the fit misses a point that is left out of it by about 2 meV, on average.", "The bands have a gap of 3.61 eV, against a gap of 2.96 eV in r²SCAN with spin–orbit coupling.", "Within 0.3 eV of their top, the valence bands have maxima at the zone-boundary point k = (0.5, 0, 0) (one valley), at the zone-boundary point k = (0, 0, 0.5) (one valley, 0.04 eV lower) and at the zone-boundary point k = (0, 0.5, 0) (one valley, 0.22 eV lower). Here k is in the reciprocal axes of the conventional cell. Valleys with a barrier of under 15 meV between them count as one. Where two bands cross, the interpolation can make the crossing look like a valley.", "The sums count the calculated bands' states within 1.2 eV of the band edges, with BoltzTraP2's limit on the Fermi function's argument (fd._FD_XMAX) set to 60. For the second set, our script finds the mean squared velocity at each energy in bins of 0.005 meV, on up to eight randomly shifted k-meshes.", "BoltzTraP2 interpolated the bands from 1,184 k-points that symmetry leaves distinct, and misses further points near the edges by about 1 meV. The crystal's lattice planes lie up to 8.3 Å apart, so each k-point near a band edge was put on a line of 16 across the zone, at right angles to those planes. As a check, the sums were repeated with lines of half as many, and with a Fourier series that is smoother from one line to the next, each time with other random shifts. That changes the given tables of Seebeck coefficients and conductivities by 1% or less, with a coefficient's size taken as at least 86 μV/K and at most 500.", "The highest power factor is sought among the dopings of 10¹⁷ to 10²¹ per cm³ that give the coefficient the carriers' own sign, and leave the Fermi level within 0.5 eV of the gap. At 600 and 900 K it is still rising at one of those limits.", "The remaining notes are on the crystal's structure and ground state.", "Without spin–orbit coupling, a wide gap in r²SCAN of an oxide of Bi is typically within about 10% of the measured edge of absorption."]}, "run_times": {"this_property": ["r²SCAN+SOC single point with band energies, 6 runs (20 atoms, 36 k-points): from 8 s (bands at 8 k-points) to 76 s (bands at 84 k-points) on 16 vCPUs, summing to 3.2 min.", "Gaussian-process model of a hybrid's correction to the bands, 3 runs: 2 s each on 4 vCPUs (AMD EPYC), summing to 6 s.", "HSE06+SOC single point with band energies, 4 runs (20 atoms, 18 k-points, light settings): from 2.2 min (bands at 6 k-points) to 2.5 min (bands at 9 k-points) on 32 vCPUs (Intel Xeon), summing to 9.5 min.", "r²SCAN+SOC single point with band energies, 12 runs (20 atoms, 36 k-points): from 46 s (bands at 83 k-points) to 4.0 min (bands at 82 k-points) on 16 vCPUs (Intel Xeon), summing to 23 min.", "BoltzTraP2, band interpolation and Boltzmann transport, 3 runs (20 atoms, 8 bands): from 13 s (599 irreducible k-points) to 17 s (1,184 irreducible k-points) on 4 vCPUs (AMD EPYC), summing to 45 s.", "BoltzTraP2, band interpolation and search for valleys (20 atoms, 8 bands, 203 irreducible k-points): 4 s on 4 vCPUs (AMD EPYC).", "Together these used 12 vCPU-hours."]}}